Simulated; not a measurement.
{"formula": "SrPbSiS4", "space_group": "P2_1/m", "property": "relaxed structure and formation energy", "method": {"name": "r²SCAN+rVV10", "program": "dft"}, "notes": ["A learned potential took the relaxation's first steps, and DFT finished it. No distortion of lower symmetry was looked for, except any that an order of spins or orbitals brings, so the crystal may be unstable against one.", "The values with spin–orbit coupling rest on a further run, with no atom moved. All the others leave it out. In our tests on four compounds of Pb, formation energies lay 0.12 eV per atom below measured enthalpies on average without the coupling, and 0.03 below with it.", "The hull is built from a list of measured and predicted phases of these elements, in the same method. Most of those were relaxed by a learned potential and then loosely by DFT, which in a few left the potential's cell as it was.", "Without spin–orbit coupling, which lowers free atoms of Tl, Pb, Bi and Po, the cohesive energy is too high.", "A label such as S1 counts that element's sites, in the structure's order.", "Our list of phases has no other structure of this formula, so none was compared.", "The gap in r²SCAN+rVV10 is typically 20 to 30% too narrow, by our tests.", "With spin–orbit coupling a gap in r²SCAN+rVV10 is usually too narrow, so it needn't be nearer the real one than the gap without."], "structure": {"cell": {"a": 6.56, "b": 6.599, "c": 8.217, "beta": 108.64}, "sites": [["Sr", "2e", 0.2201, 0.25, 0.4287], ["Pb", "2e", 0.2752, 0.25, 0.9567], ["Si", "2e", 0.716, 0.25, 0.7953], ["S", "2e", 0.8937, 0.25, 0.0621], ["S", "2e", 0.9172, 0.25, 0.6365], ["S", "4f", 0.4932, 0.4984, 0.266]], "relaxed_in": "r²SCAN+rVV10", "before_relaxation": {"source": "a calculated one, made by putting other elements into a structure from the Materials Project or the Crystallography Open Database and relaxing it with the learned potential PET-OMat", "space_group": "P2_1/m", "cell": {"a": 6.651, "b": 6.705, "c": 8.304, "beta": 108.21}, "sites": [["Sr", "2e", 0.227, 0.25, 0.4322], ["Pb", "2e", 0.2717, 0.25, 0.9564], ["Si", "2e", 0.7211, 0.25, 0.7961], ["S", "2e", 0.8976, 0.25, 0.0604], ["S", "2e", 0.9201, 0.25, 0.6365], ["S", "4f", 0.4864, 0.5006, 0.2637]]}}, "values": {"formation_energy_eV_per_atom": -1.29, "energy_above_hull_meV_per_atom": 4, "cohesive_energy_eV_per_atom": 4.46, "band_gap_eV": 2.88, "gap_is_direct": false, "least_direct_gap_eV": 2.98, "density_g_per_cm3": 4.45, "volume_Å3_per_atom": 24.07, "magnetic_order": "none", "formation_energy_with_spin_orbit_eV_per_atom": -1.252, "band_gap_with_spin_orbit_eV": 2.5, "least_direct_gap_with_spin_orbit_eV": 2.64, "dimensions_of_bonding": 3, "is_polar": false, "nearest_neighbours_Å": {"Si–S": 2.11, "Pb–S": 2.9, "Sr–S": 3.0}, "neighbours": {"Sr": "8 S at 3.00 to 3.42 Å", "Pb": "8 S at 2.90 to 3.47 Å and 2 Si at 3.48 and 3.55 Å [1 more S at 3.87 Å]", "Si": "4 S (2 at 2.11 and 2 at 2.13 Å) [SiS₄ tetrahedron, angles 104 to 113°]", "S1": "1 Si at 2.13 Å, 3 Pb (1 at 2.90 and 2 at 3.47 Å) and 1 Sr at 3.09 Å", "S2": "1 Si at 2.13 Å, 1 Pb at 2.91 Å and 3 Sr (1 at 3.00 and 2 at 3.42 Å)", "S3": "1 Si at 2.11 Å, 2 Pb at 2.98 and 3.19 Å and 2 Sr at 3.04 and 3.09 Å"}, "shortest_distances_of_other_pairs_Å": {"Sr–Si": 3.66}, "lowest_mixture_of_other_formulas": [{"formula": "Pb2SiS4", "space_group": "P2_1/c", "share_of_atoms": 0.5, "formation_energy_eV_per_atom": -0.75, "structure_is_from": "the Materials Project"}, {"formula": "Sr2SiS4", "space_group": "P2_1/m", "share_of_atoms": 0.5, "formation_energy_eV_per_atom": -1.84, "structure_is_from": "the Materials Project"}], "energy_above_that_mixture_meV_per_atom": 4}, "notes_on_the_results": {"notes": ["Through its 8 S, Sr shares faces with 2 Pb, edges with 4 Sr, 2 Pb and 3 Si, and corners with 2 Sr, 4 Pb and 2 Si. Through its 8 S, Pb shares faces with 2 Sr, edges with 2 Sr, 4 Pb and 4 Si, and corners with 4 Sr and 2 Pb. Through its 4 S, Si shares edges with 3 Sr and 4 Pb, and corners with 2 Sr.", "The formation energy is relative to fcc Sr (ferromagnetic in r²SCAN+rVV10, unlike the real metal; the moments lower that metal by about 8 meV per Sr atom), fcc Pb, diamond Si and orthorhombic S₈.", "No moments survive from a start with parallel spins.", "The band gap is indirect, from a point near k = (0.16, 0.3, −0.53) to the zone-boundary point k = (0.5, 0, −0.5). The least direct gap lies at the zone-boundary point k = (0.5, 0, −0.5). Here k is in the reciprocal axes of the conventional cell."], "on_the_method": {"known_error": "On compounds with a large volume per atom in our tests, it missed measured formation enthalpies by 0.06 eV per atom and volumes by 1.7% on average. Its competing phases and elements may have used any of our builds. Put on one zero, their energies agreed within 0.13 meV per atom in nine of ten, but about one magnetic run in fifty ended in another state."}}, "run_times": {"relaxation_and_ground_state": ["The learned potential PET-MAD, first guess at the structure, which DFT may not use (14 atoms): 20 s on 4 vCPUs (AMD EPYC).", "r²SCAN+rVV10 single point, 2 runs (14 atoms): 10 s (3×3×3 k-mesh) and 18 s (24 k-points, spin-polarised) on 4 vCPUs (Intel Xeon).", "r²SCAN+rVV10 single point (14 atoms, 120 k-points): 6 s on 16 vCPUs (Intel Xeon).", "r²SCAN+rVV10 relaxation (14 atoms, 24 k-points, 7 steps): 11 s on 16 vCPUs (Intel Xeon).", "r²SCAN+rVV10 single point with band energies, 3 runs (14 atoms, 30 k-points): from 6 s (bands at 41 k-points) to 14 s (bands at 76 k-points) on 16 vCPUs (Intel Xeon), summing to 28 s.", "r²SCAN+rVV10+SOC single point with band energies, 2 runs (14 atoms, 3×3×3 k-mesh): 11 s (bands at 12 k-points) and 26 s (with a search for the band edges over many further k-points) on 16 vCPUs (Intel Xeon).", "Together these used 25 vCPU-minutes."]}}